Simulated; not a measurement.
{"formula": "Ta2CS2", "space_group": "R-3m", "property": "one free layer's structure and bands, and the energy to peel it off the crystal", "method": {"name": "r²SCAN+rVV10", "program": "dft", "known_error": "In our tests its exfoliation energies lay within the wide scatter of measurements for three crystals and 35% under the one measurement for a fourth, and of gapless layers only graphene has been compared, whose work function it put 0.3 eV too low."}, "notes": ["The layer's values leave out spin–orbit coupling.", "The shortest contact between the crystal's layers is S–S.", "The layer was relaxed with about 14 Å of vacuum between its images, keeping its symmetry, and wasn't tested for distortions or unstable vibrations. Its cell is converged to about 0.3% by its stress, with any steps made between relaxations in fixed cells.", "The space group and the ground state are the bulk crystal's, as are the sizes of the errors in the later notes, though their warnings about the method hold for the layer too."], "caution": "Some of these results are doubtful; see the notes after them.", "structure": {"free_layer": {"layer_group_in_its_standard_setting": "p-3m1", "cell": {"a": 3.276, "b": 3.276, "gamma": 120.0}, "columns": ["element", "x", "y", "height_Å"], "atoms": [["Ta", 0.6667, 0.3333, -1.178], ["Ta", 0.3333, 0.6667, 1.178], ["C", 0.0, 0.0, 0.0], ["S", 0.3333, 0.6667, -2.787], ["S", 0.6667, 0.3333, 2.787]], "relaxed_in": "r²SCAN+rVV10"}, "bulk_crystal": {"cell": {"a": 3.276, "c": 25.737}, "sites": [["Ta", "6c", 0, 0, 0.3792], ["C", "3a", 0, 0, 0], ["S", "6c", 0, 0, 0.2251]], "relaxed_in": "r²SCAN+rVV10", "starting_structure": "a calculated one from the Materials Project"}}, "values": {"exfoliation_energy_meV_per_Å2": 25.0, "exfoliation_energy_meV_per_atom": 47, "exfoliation_energy_from_a_better_stacking_meV_per_Å2": 25.2, "layer_band_gap_eV": 0.0, "layer_states_at_fermi_level_per_eV_per_atom": 0.26, "layer_work_function_eV": 5.58, "layer_magnetic_order": "none", "layer_thickness_between_outermost_nuclei_Å": 5.57, "layer_strain_when_freed_percent": 0.0, "layer_spacing_in_the_crystal_Å": 8.58, "shortest_contact_between_layers_Å": 3.55}, "ground_state": {"method": "r²SCAN+rVV10", "program": "dft", "energy_above_hull_meV_per_atom": 15, "magnetic_order": "none"}, "notes_on_the_results": {"notes": ["By an estimate from runs of rigid layers, the crystal would gain 0.2 meV/Å² by sliding its layers to another stacking.", "The remaining notes are on the crystal's structure and ground state.", "The crystal lies 15 meV per atom above another structure of this formula, one from our own calculations in space group P3m1."]}, "run_times": {"this_property": ["r²SCAN+rVV10 single point, 7 runs (5 atoms): from 7 s (289 k-points, cell with vacuum) to 23 s (2,312 k-points) on 4 vCPUs (AMD EPYC), summing to 94 s.", "r²SCAN+rVV10 single point (5 atoms, 2,312 k-points): 14 s on 16 vCPUs (AMD EPYC).", "r²SCAN+rVV10 relaxation in a fixed cell, 2 runs (5 atoms, 289 k-points, cell with vacuum): 4 s (3 steps) and 5 s (4 steps) on 16 vCPUs.", "r²SCAN+rVV10 single point with band energies (5 atoms, 289 k-points, bands at 172 k-points, cell with vacuum): 8 s on 16 vCPUs (AMD EPYC).", "Together these used 15 vCPU-minutes."]}}